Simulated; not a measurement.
{"subject": "A step of wet etching: the Ge–Si bond of Ge(SiH₃)₂(OH)–SiH₃, attacked in water by OH⁻ with N(CH₃)₄⁺, with 3 further water molecules", "context": "The cluster is a free molecule that stands for one site of SiGe, with no lattice to hold it. The etchant is met in concentrated TMAH. Clusters and etchants are crossed systematically, so this needn't be a workable etch, and one step's rate isn't a film's etch rate.", "cluster_smiles": "[OH][Ge:1]([SiH3])([SiH3])[SiH3:2]", "etchant_smiles": "[OH-:3].C[N+](C)(C)C", "numbered_atoms": "1 is the centre, 2 leaves it, and 3 or an atom like it attacks. Protons on N, O, S and halogens are free to move, so the names are of the starting forms.", "total_charge": 0, "method": {"search": "A learned potential (OrbMol-v2), with a correction for the solvent that we fitted to DFT, searched at random for the complexes, intermediates and saddles, with protons passing directly or by way of the other molecules. It kept only paths on which the named etchant breaks the named bond, though a water may bind the centre too, and which leave the cluster's other bonds whole. So an attack by another of the molecules, on another bond or on a capping group may be faster. Most of that search ran on a quicker network that we taught to copy the potential, which then refined the lowest. All structures are closed shells, so no path by way of radicals, or of the solid's own electrons and holes, was searched.", "structures_and_vibrations": "B3LYP-D4 in PySCF, in a C-PCM continuum of water with SMD's radii (but at least 2 Å for metals), then converged the lowest candidates, followed each saddle downhill to both its ends by relaxations in short steps, and gave the vibrations, by differences of its forces. Its basis is def2-SVP on H to F, and def2-TZVP on heavier atoms without the main groups' f functions, with diffuse functions on N, chalcogens and halogens. Every structure, vibration and energy here is from DFT or beyond. ", "energies": "Final energies are single points by PySCF, in the def2-TZVPD basis with density fitting, in SMD's continuum of water at 25 °C, with SMD18's radii for Br and I and at least 2 Å for each metal. Elements past Kr have def2's scalar-relativistic core potentials, and there is no other relativity, no spin–orbit coupling and no counterpoise correction. The second continuum is C-PCM, with 1.2 times the van der Waals radii (1.32 Å for H, and at least 2.4 Å for metals) and no surface tensions. The values in a vacuum are on the same structures. There most ions with two or more negative charges don't bind their last electrons, which only the basis holds in. CCSD(T) is a composite estimate of its basis limit in a vacuum, with ωB97M-V's solvation energy added: Hartree–Fock in quadruple zeta, MP2's correlation extrapolated from triple and quadruple zeta (both by PySCF), and Psi4's DLPNO-CCSD(T) less its local MP2 in triple zeta, with its normal cut-offs, but for a tight one on pairs and looser ones on triples. The bases are jun-cc-pV(n+d)Z for H, B to F and Al to Cl, cc-pwCVnZ for the d block, and aug-cc-pwCVnZ less its highest diffuse shell for the heavier p block, with core potentials from Cu on. The d block's outer cores and the heavier p block's d shells are correlated, and other cores are frozen. On 14 small reactions of ours, the local approximation was 0.014 eV (0.6% of their mean size) from canonical CCSD(T) on average, and at most 0.04 eV (3%), and bound every complex a little too weakly.", "charges_and_bond_orders": "Charges, Wiberg's bond orders (both in intrinsic atomic orbitals) and frontier levels are ωB97M-V's in SMD. Atoms are numbered by their lines in that point's own structure, and angles are in degrees.", "free_energies": "A free energy adds to each method's energy the zero-point and thermal terms of a rigid rotor and harmonic oscillator, with Grimme's free-rotor entropy for soft modes, at 1 mol/L. Each state is the lowest arrangement that was found for it, with no symmetry number or entropy of conformers, so values are for one bond. Changes of conformer and of hydrogen bonds, the moves of protons away from an intermediate's centre or within the reactants' and products' complexes, and a metal's uptake of water are all taken to be fast.", "barriers_and_rates": "The barrier is the largest rise in free energy along the path, from the separate reactants, their complex, or any intermediate that is reached before that rise's top. B3LYP-D4, with estimated thermal terms, judges which minima off the path are so reached. But where such a minimum seemed deep enough to raise the barrier, and its way in lay within about 30 kJ/mol of that top, ωB97M-V at 25 °C settles it for all methods. Every method's barrier is along the path that is lowest by ωB97M-V, which needn't be its own lowest. Rates are Eyring's, with no tunnelling or recrossing. The continuum is that of pure water at 25 °C at every temperature, which is a rough stand-in for a hot or concentrated bath, and its own entropy is counted in the energy. Bringing molecules together costs a gas's entropy here, so a barrier from the separate reactants probably grows too fast with temperature, by roughly 15 kJ/mol in 100 K, and these rates give no reliable activation energy."}, "known_errors": "These calculations missed their check against measurements, in every method. On 31 measured rates of molecules in water, ωB97M-V's barriers are 13 kJ/mol (17%) off on average, which is over a hundredfold in rate. It orders 49 of 53 clearly different pairs of molecules' rates rightly, but its differences are about as far off as the measured ones are large. Against 19 etch rates of Si, Ge and their compounds, each taken as one site's barrier, it's 27 kJ/mol (30%) off, and orders only 16 of 21 clear pairs rightly, so it doesn't predict selectivities. Its 22 activation energies are 30 kJ/mol (51%) too low on average. No molecule tested an oxidation, fluoride's attack on Si, or any bond of Si or Ge but Si–O, and nothing tested HfO₂, ZrO₂, a low-k film or any III–V compound but AlN. For bonds of Ge, ωB97M-V rightly makes SiGe slower than Si in TMAH, but with a barrier 40 kJ/mol (46%) too high. That of Ge in H₂O₂ is 57 (83%) too high, which wrongly makes it slower than Si there, though it really etches far faster. Water's own path also runs in such a bath, so a barrier above water's doesn't mean that this etchant slows the step. In our own tests, three new searches in place of the one, with an earlier and less thorough way of following them up, moved 102 barriers by 4 kJ/mol (6%) on average, 13 of them by over 10, and by at most 26. Converging and vibrating the structures again in a triple-zeta basis on every atom moved 21 smaller cases' barriers by 1.2 kJ/mol (1.4%) on average, and by at most 4. The forces leave out the grid's response. Adding it, on a finer grid, moved 34 structures' free energies by 0.3 kJ/mol on average (0.4% of a typical barrier), and by at most 3.", "separate_reactants": {"about": "The zero of every level is the cluster alone at 1 mol/L, and the etchant together with its waters at 1 mol/L, each in the continuum. That leaves out the coming together of C₄H₁₂N⁺ and OH⁻ from a dilute bath, whose free energy is +6 kJ/mol by ωB97M-V at 1 mol/L, from three waters round each.", "cluster": {"centre": "Ge2", "centre's_charge": 0.33, "centre's_neighbours": [{"atoms": "Ge2–Si5", "group": "SiH₃, which leaves", "length_ang": 2.404, "bond_order": 0.96, "charge": 0.42}, {"atoms": "Ge2–O1", "group": "OH", "length_ang": 1.852, "bond_order": 0.73, "charge": -0.89, "hydrogen_bonds_accepted": 0, "angle_from_the_leaving_atom": 107}, {"atoms": "Ge2–Si3", "group": "SiH₃", "length_ang": 2.396, "bond_order": 0.97, "charge": 0.44, "angle_from_the_leaving_atom": 113}, {"atoms": "Ge2–Si4", "group": "SiH₃", "length_ang": 2.404, "bond_order": 0.96, "charge": 0.42, "angle_from_the_leaving_atom": 113}], "highest_filled_eV": -9.252, "lowest_empty_eV": 0.746}, "etchant_with_its_waters": {"molecules": "C₄H₁₂N⁺ + OH⁻ + 3 H₂O", "highest_filled_eV": -9.823}}, "mechanism": "associative: the centre takes a new group, and the bond breaks afterwards", "lowest_path_found": [{"point": "the reactants' complex", "molecules": "GeSi₃H₉O⁻ + C₄H₁₂N⁺ + 4 H₂O", "free_energy_at_25_C_kJ_per_mol": {"ωB97M-V": 7.6, "PBE0-D3(BJ)": 1.9, "r²SCAN-D4": 0.8, "LC-ωPBE-D3(BJ)": 7.1, "ωB97M-V in C-PCM": 6.5}, "energy_without_thermal_terms_by_ωB97M-V_kJ_per_mol": -60.6, "centre": "Ge2", "centre's_charge": 0.34, "centre's_neighbours": [{"atoms": "Ge2–Si5", "group": "SiH₃, which leaves", "length_ang": 2.412, "bond_order": 0.95, "charge": 0.38}, {"atoms": "Ge2–O1", "group": "O", "length_ang": 1.789, "bond_order": 0.86, "charge": -0.95, "hydrogen_bonds_accepted": 3, "angle_from_the_leaving_atom": 111}, {"atoms": "Ge2–Si3", "group": "SiH₃", "length_ang": 2.408, "bond_order": 0.95, "charge": 0.39, "angle_from_the_leaving_atom": 110}, {"atoms": "Ge2–Si4", "group": "SiH₃", "length_ang": 2.41, "bond_order": 0.95, "charge": 0.39, "angle_from_the_leaving_atom": 108}]}, {"point": "saddle 1", "what": "Between the two ends of its descents, Ge2–O13 forms and H25 moves from O13 to O6.", "unstable_mode_per_cm": "310i", "that_mode_mostly_changes": ["O6–H25", "O13–H25"], "free_energy_at_25_C_kJ_per_mol": {"ωB97M-V": 26.4, "PBE0-D3(BJ)": 31.4, "r²SCAN-D4": 25.9, "LC-ωPBE-D3(BJ)": 30.1, "ωB97M-V in C-PCM": 28.8}, "energy_without_thermal_terms_by_ωB97M-V_kJ_per_mol": -34.6, "centre": "Ge2", "centre's_charge": 0.33, "centre's_neighbours": [{"atoms": "Ge2–Si5", "group": "SiH₃, which leaves", "length_ang": 2.398, "bond_order": 0.96, "charge": 0.43}, {"atoms": "Ge2–O1", "group": "OH", "length_ang": 1.881, "bond_order": 0.66, "charge": -0.92, "hydrogen_bonds_accepted": 0, "angle_from_the_leaving_atom": 106}, {"atoms": "Ge2–Si3", "group": "SiH₃", "length_ang": 2.389, "bond_order": 0.98, "charge": 0.45, "angle_from_the_leaving_atom": 115}, {"atoms": "Ge2–Si4", "group": "SiH₃", "length_ang": 2.398, "bond_order": 0.96, "charge": 0.42, "angle_from_the_leaving_atom": 114}, {"atoms": "Ge2–O13", "group": "OH₂", "length_ang": 2.752, "bond_order": 0.09, "charge": -0.8, "hydrogen_bonds_accepted": 1, "angle_from_the_leaving_atom": 76}], "other_changing_bonds": [{"atoms": "O6–H25", "length_ang": 1.316, "bond_order": 0.35}, {"atoms": "O13–H25", "length_ang": 1.13, "bond_order": 0.52}]}, {"point": "intermediate 1", "what": "an adduct", "molecules": "GeSi₃H₁₁O₂⁻ + C₄H₁₂N⁺ + 3 H₂O", "free_energy_at_25_C_kJ_per_mol": {"ωB97M-V": 19.3, "PBE0-D3(BJ)": 26.1, "r²SCAN-D4": 21.6, "LC-ωPBE-D3(BJ)": 25.8, "ωB97M-V in C-PCM": 17.1}, "energy_without_thermal_terms_by_ωB97M-V_kJ_per_mol": -49.5, "centre": "Ge2", "centre's_charge": 0.34, "centre's_neighbours": [{"atoms": "Ge2–Si5", "group": "SiH₃, which leaves", "length_ang": 2.39, "bond_order": 0.96, "charge": 0.43}, {"atoms": "Ge2–O1", "group": "OH", "length_ang": 1.921, "bond_order": 0.59, "charge": -0.95, "hydrogen_bonds_accepted": 0, "angle_from_the_leaving_atom": 103}, {"atoms": "Ge2–Si3", "group": "SiH₃", "length_ang": 2.382, "bond_order": 0.98, "charge": 0.44, "angle_from_the_leaving_atom": 116}, {"atoms": "Ge2–Si4", "group": "SiH₃", "length_ang": 2.388, "bond_order": 0.96, "charge": 0.42, "angle_from_the_leaving_atom": 116}, {"atoms": "Ge2–O13", "group": "OH", "length_ang": 2.478, "bond_order": 0.18, "charge": -0.88, "hydrogen_bonds_accepted": 2, "angle_from_the_leaving_atom": 78}]}, {"point": "held point 1", "what": "No lower saddle was found for this part, in which Ge2–Si5 breaks. In its place this is the structure relaxed with Ge2–Si5 held apart, from which DFT falls to the bonded side when it's let go.", "force_left_on_that_bond_eV_per_ang": 0.1, "free_energy_at_25_C_kJ_per_mol": {"ωB97M-V": 80.9, "PBE0-D3(BJ)": 85.5, "r²SCAN-D4": 87.7, "LC-ωPBE-D3(BJ)": 95.2, "ωB97M-V in C-PCM": 72.5}, "energy_without_thermal_terms_by_ωB97M-V_kJ_per_mol": 20.5, "centre": "Ge2", "centre's_charge": 0.82, "centre's_neighbours": [{"atoms": "Ge2–Si5", "group": "SiH₃, which leaves", "length_ang": 3.907, "bond_order": 0.05, "charge": -0.31}, {"atoms": "Ge2–O1", "group": "OH", "length_ang": 1.844, "bond_order": 0.69, "charge": -0.86, "hydrogen_bonds_accepted": 1, "angle_from_the_leaving_atom": 61}, {"atoms": "Ge2–Si3", "group": "SiH₃", "length_ang": 2.412, "bond_order": 0.93, "charge": 0.38, "angle_from_the_leaving_atom": 82}, {"atoms": "Ge2–Si4", "group": "SiH₃", "length_ang": 2.404, "bond_order": 0.95, "charge": 0.41, "angle_from_the_leaving_atom": 77}, {"atoms": "Ge2–O6", "group": "OH", "length_ang": 1.816, "bond_order": 0.77, "charge": -0.84, "hydrogen_bonds_accepted": 1, "angle_from_the_leaving_atom": 161}]}, {"point": "intermediate 2", "what": "an intermediate with the bond broken and a new group on the centre", "molecules": "GeSi₂H₈O₂ + C₄H₁₂N⁺ + SiH₃⁻ + 3 H₂O", "free_energy_at_25_C_kJ_per_mol": {"ωB97M-V": 70.0, "PBE0-D3(BJ)": 73.3, "r²SCAN-D4": 73.6, "LC-ωPBE-D3(BJ)": 84.1, "ωB97M-V in C-PCM": 58.4}, "energy_without_thermal_terms_by_ωB97M-V_kJ_per_mol": 8.6, "centre": "Ge2", "centre's_charge": 0.81, "centre's_neighbours": [{"atoms": "Ge2–Si5", "group": "SiH₃, which leaves", "length_ang": 4.295, "bond_order": 0, "charge": -0.29}, {"atoms": "Ge2–O1", "group": "OH", "length_ang": 1.825, "bond_order": 0.74, "charge": -0.84, "hydrogen_bonds_accepted": 1, "angle_from_the_leaving_atom": 46}, {"atoms": "Ge2–Si3", "group": "SiH₃", "length_ang": 2.403, "bond_order": 0.95, "charge": 0.42, "angle_from_the_leaving_atom": 141}, {"atoms": "Ge2–Si4", "group": "SiH₃", "length_ang": 2.404, "bond_order": 0.95, "charge": 0.42, "angle_from_the_leaving_atom": 67}, {"atoms": "Ge2–O6", "group": "OH", "length_ang": 1.831, "bond_order": 0.75, "charge": -0.86, "hydrogen_bonds_accepted": 1, "angle_from_the_leaving_atom": 102}]}, {"point": "saddle 2", "what": "Between the two ends of its descents, H25 moves from O6 to Si5.", "unstable_mode_per_cm": "1164i", "that_mode_mostly_changes": ["O6–H25", "Si5–H25"], "free_energy_at_25_C_kJ_per_mol": {"ωB97M-V": 84.2, "PBE0-D3(BJ)": 82.1, "r²SCAN-D4": 74.0, "LC-ωPBE-D3(BJ)": 92.7, "ωB97M-V in C-PCM": 82.1}, "energy_without_thermal_terms_by_ωB97M-V_kJ_per_mol": 29.9, "centre": "Ge2", "centre's_charge": 0.82, "centre's_neighbours": [{"atoms": "Ge2–Si5", "group": "SiH₃, which leaves", "length_ang": 4.126, "bond_order": 0, "charge": 0.01}, {"atoms": "Ge2–O1", "group": "OH", "length_ang": 1.833, "bond_order": 0.74, "charge": -0.91, "hydrogen_bonds_accepted": 0, "angle_from_the_leaving_atom": 107}, {"atoms": "Ge2–Si3", "group": "SiH₃", "length_ang": 2.407, "bond_order": 0.94, "charge": 0.38, "angle_from_the_leaving_atom": 141}, {"atoms": "Ge2–Si4", "group": "SiH₃", "length_ang": 2.407, "bond_order": 0.94, "charge": 0.39, "angle_from_the_leaving_atom": 69}, {"atoms": "Ge2–O6", "group": "OH", "length_ang": 1.797, "bond_order": 0.81, "charge": -0.89, "hydrogen_bonds_accepted": 2, "angle_from_the_leaving_atom": 44}], "other_changing_bonds": [{"atoms": "Si5–H25", "length_ang": 1.825, "bond_order": 0.57}, {"atoms": "O6–H25", "length_ang": 1.261, "bond_order": 0.37}]}, {"point": "the products' complex", "molecules": "GeSi₂H₇O₂⁻ + C₄H₁₂N⁺ + SiH₄ + 3 H₂O", "free_energy_at_25_C_kJ_per_mol": {"ωB97M-V": -6.3, "PBE0-D3(BJ)": 8.9, "r²SCAN-D4": -1.7, "LC-ωPBE-D3(BJ)": 0.2, "ωB97M-V in C-PCM": -6.8}, "energy_without_thermal_terms_by_ωB97M-V_kJ_per_mol": -59.7, "centre": "Ge2", "centre's_charge": 0.83, "centre's_neighbours": [{"atoms": "Ge2–Si5", "group": "SiH₄, which leaves", "length_ang": 4.587, "bond_order": 0, "charge": 0.57}, {"atoms": "Ge2–O1", "group": "OH", "length_ang": 1.872, "bond_order": 0.66, "charge": -0.87, "hydrogen_bonds_accepted": 1}, {"atoms": "Ge2–Si3", "group": "SiH₃", "length_ang": 2.415, "bond_order": 0.93, "charge": 0.36}, {"atoms": "Ge2–Si4", "group": "SiH₃", "length_ang": 2.415, "bond_order": 0.93, "charge": 0.37}, {"atoms": "Ge2–O6", "group": "O", "length_ang": 1.755, "bond_order": 0.96, "charge": -1.01, "hydrogen_bonds_accepted": 2}]}], "barrier": {"at_25_C_kJ_per_mol": {"ωB97M-V": 84.2, "PBE0-D3(BJ)": 85.5, "r²SCAN-D4": 87.7, "LC-ωPBE-D3(BJ)": 95.2, "ωB97M-V in C-PCM": 82.1}, "range_over_the_methods_kJ_per_mol": 13.1, "that_range_as_percent_of_ωB97M-V's_barrier": 16, "by_ωB97M-V_it_runs": "from the separate reactants to saddle 2", "its_parts_by_ωB97M-V_kJ_per_mol": {"energy_in_a_vacuum": -9.0, "the_continuum": 38.8, "zero_point_energy": -2.8, "thermal_enthalpy": -0.6, "minus_T_times_entropy": 57.7}, "the_same_rise_by_the_structures'_B3LYP-D4_kJ_per_mol": 91.0}, "rates": [{"celsius": 25, "barrier_by_ωB97M-V_kJ_per_mol": 84.2, "log10_of_the_rate_per_second_with_1_mol_per_L_of_etchant_with_its_parts_together": {"ωB97M-V": -2.0, "PBE0-D3(BJ)": -2.2, "r²SCAN-D4": -2.6, "LC-ωPBE-D3(BJ)": -3.9, "ωB97M-V in C-PCM": -1.6}}, {"celsius": 80, "barrier_by_ωB97M-V_kJ_per_mol": 94.9, "log10_of_the_rate_per_second_with_1_mol_per_L_of_etchant_with_its_parts_together": {"ωB97M-V": -1.2, "PBE0-D3(BJ)": -1.3, "r²SCAN-D4": -1.6, "LC-ωPBE-D3(BJ)": -2.7, "ωB97M-V in C-PCM": -0.8}}], "net_reaction": {"about": "That bond's reaction with the neutral reagent, between separate molecules in the continuum with no explicit water, each at 1 mol/L but for water, which is pure. Against eight measured equilibria, ωB97M-V's net reactions are 28 kJ/mol (109%) too favourable for the four in which HF replaces a borate's OH, and 6 (47%) off on average for the rest.", "smiles": "O + [OH][Ge]([SiH3])([SiH3])[SiH3] >> [OH][Ge]([OH])([SiH3])[SiH3] + [SiH4]", "free_energy_at_25_C_kJ_per_mol": {"ωB97M-V": -26.0, "PBE0-D3(BJ)": -9.1, "r²SCAN-D4": -21.6, "LC-ωPBE-D3(BJ)": -15.9, "CCSD(T)": -18.8, "ωB97M-V in C-PCM": -27.4}, "energy_without_thermal_terms_by_ωB97M-V_kJ_per_mol": -8.1}, "starts_in_the_search": 8824, "series": ["Ge–SiH₃, with OH or SiH₃ on the centre, in which what changes is the number of SiH₃ groups on the centre", "Ge(OH)–SiH₃, with SiH₃ or GeH₃ on the centre, in which what changes is the number of GeH₃ groups on the centre", "M(OH) with three M′H₃ groups, one of which leaves, in which what changes is the elements M and M′", "Ge(SiH₃)₂(OH)–SiH₃ with each etchant"], "structures_ang": {"the separate cluster": ["O 1.787 0.954 -0.810", "Ge 0.280 0.121 -0.129", "Si 0.754 -2.191 -0.544", "Si 0.159 0.656 2.212", "Si -1.613 0.937 -1.366", "H 1.730 1.917 -0.717", "H 2.006 -2.586 0.151", "H -0.370 -3.017 -0.034", "H 0.911 -2.425 -2.002", "H 1.381 0.179 2.909", "H 0.044 2.127 2.390", "H -1.032 0.000 2.812", "H -1.741 2.407 -1.185", "H -2.851 0.278 -0.875", "H -1.443 0.642 -2.812"], "the reactants' complex": ["O 0.887 0.682 1.198", "Ge 1.392 1.926 0.016", "Si 2.872 0.936 -1.604", "Si 2.544 3.702 1.168", "Si -0.528 2.871 -1.098", "O -1.558 0.701 2.137", "C -0.601 -1.252 -1.696", "N -1.948 -1.798 -1.327", "C -1.837 -2.567 -0.045", "C -2.436 -2.705 -2.415", "C -2.913 -0.666 -1.148", "O 1.782 -1.729 0.917", "O 2.298 -1.758 3.663", "O 1.796 1.002 3.612", "H -0.631 0.720 1.735", "H 4.070 0.352 -0.942", "H 3.336 1.964 -2.576", "H 2.193 -0.145 -2.367", "H 1.682 4.304 2.221", "H 2.918 4.778 0.209", "H 3.791 3.212 1.816", "H -1.046 1.988 -2.176", "H -0.171 4.180 -1.710", "H -1.631 3.100 -0.124", "H -2.091 1.269 1.562", "H 0.090 -2.091 -1.833", "H -0.257 -0.608 -0.880", "H -0.699 -0.677 -2.623", "H -1.488 -1.886 0.739", "H -2.826 -2.967 0.208", "H -1.120 -3.383 -0.190", "H -3.421 -3.094 -2.130", "H -2.507 -2.127 -3.344", "H -1.719 -3.527 -2.531", "H -2.982 -0.114 -2.093", "H -2.538 -0.014 -0.351", "H -3.890 -1.082 -0.875", "H 1.047 -2.274 0.603", "H 1.407 -0.782 0.977", "H 2.123 -1.881 2.702", "H 2.131 -0.796 3.788", "H 1.431 0.918 2.666", "H 1.049 1.318 4.142"], "saddle 1": ["O -4.506 -0.879 -2.887", "Ge -3.019 -0.327 -1.874", "Si -1.501 0.296 -3.610", "Si -2.336 -2.247 -0.611", "Si -3.792 1.497 -0.525", "O 0.064 2.789 -0.799", "C 1.741 -1.752 0.765", "N 2.859 -0.824 1.136", "C 2.532 0.568 0.682", "C 4.125 -1.280 0.475", "C 3.040 -0.832 2.624", "O -0.167 3.183 1.829", "O -0.761 0.502 -0.537", "O -0.966 0.445 2.136", "H -0.910 0.405 1.138", "H -1.224 1.754 -3.569", "H -0.217 -0.438 -3.474", "H -2.079 -0.026 -4.944", "H -3.203 -3.412 -0.942", "H -2.444 -1.996 0.849", "H -0.931 -2.617 -0.923", "H -3.610 1.208 0.921", "H -3.067 2.752 -0.852", "H -5.243 1.724 -0.770", "H -0.388 1.557 -0.695", "H 1.616 -1.729 -0.324", "H 2.003 -2.762 1.099", "H 0.825 -1.409 1.259", "H 1.618 0.895 1.187", "H 3.370 1.224 0.944", "H 2.381 0.554 -0.404", "H 4.347 -2.298 0.815", "H 3.975 -1.263 -0.611", "H 4.933 -0.596 0.761", "H 3.285 -1.853 2.939", "H 2.104 -0.502 3.090", "H 3.856 -0.146 2.879", "H -0.082 3.107 0.831", "H -0.463 2.287 2.091", "H -0.587 3.285 -1.315", "H -0.028 -0.070 -0.800", "H -5.239 -1.149 -2.314", "H -1.912 0.374 2.332"], "intermediate 1": ["O -4.304 -0.422 -2.907", "Ge -2.897 -0.130 -1.632", "Si -1.120 0.288 -3.163", "Si -2.791 -2.194 -0.436", "Si -3.679 1.754 -0.389", "O 0.218 2.559 -0.117", "C 2.253 -2.134 0.499", "N 2.912 -0.790 0.585", "C 2.828 -0.106 -0.746", "C 4.351 -0.964 0.967", "C 2.218 0.043 1.621", "O -0.158 2.669 2.653", "O -1.007 0.277 -0.082", "O -1.396 0.164 2.475", "H -1.276 0.172 1.458", "H -0.634 1.686 -3.037", "H 0.020 -0.629 -2.900", "H -1.546 0.085 -4.578", "H -3.736 -3.206 -0.991", "H -3.139 -1.999 0.996", "H -1.423 -2.774 -0.507", "H -3.756 1.448 1.064", "H -2.779 2.924 -0.570", "H -5.041 2.160 -0.837", "H -0.268 1.658 -0.152", "H 2.774 -2.729 -0.261", "H 2.323 -2.619 1.480", "H 1.204 -1.993 0.217", "H 1.772 0.008 -1.015", "H 3.307 0.877 -0.664", "H 3.346 -0.724 -1.489", "H 4.394 -1.463 1.942", "H 4.843 -1.576 0.201", "H 4.818 0.027 1.023", "H 2.291 -0.471 2.586", "H 1.171 0.163 1.328", "H 2.713 1.020 1.670", "H 0.016 2.749 1.687", "H -0.623 1.802 2.714", "H -0.366 3.175 -0.582", "H -0.338 -0.396 -0.268", "H -5.143 -0.605 -2.457", "H -2.353 0.213 2.614"], "held point 1": ["O -1.155 0.101 3.196", "Ge -0.559 0.381 1.474", "Si 1.826 0.727 1.596", "Si -1.985 2.011 0.433", "Si -0.552 3.346 4.017", "O -0.939 -1.222 0.708", "C 1.250 -1.535 -2.134", "N 0.634 -0.515 -3.045", "C 0.991 0.861 -2.569", "C 1.153 -0.709 -4.438", "C -0.857 -0.675 -3.037", "O -3.417 -1.578 -0.351", "O 0.337 -1.882 4.290", "O 0.743 -3.049 1.849", "H -1.048 0.990 3.640", "H 2.529 -0.202 0.673", "H 2.142 2.124 1.209", "H 2.285 0.480 2.985", "H -2.206 1.666 -0.995", "H -3.288 2.041 1.141", "H -1.337 3.343 0.515", "H -0.109 3.731 5.428", "H 0.533 4.121 3.272", "H -1.653 4.395 3.874", "H -0.345 -1.938 1.050", "H 2.338 -1.396 -2.142", "H 0.850 -1.386 -1.126", "H 0.988 -2.533 -2.504", "H 0.538 1.593 -3.247", "H 2.083 0.959 -2.571", "H 0.599 0.991 -1.555", "H 0.692 0.043 -5.088", "H 0.886 -1.719 -4.771", "H 2.242 -0.586 -4.423", "H -1.216 -0.531 -2.013", "H -1.100 -1.684 -3.389", "H -1.291 0.079 -3.705", "H -3.347 -1.197 -1.239", "H -2.509 -1.486 0.029", "H -0.208 -1.116 3.967", "H 1.131 -1.482 4.675", "H 1.655 -2.897 1.558", "H 0.695 -2.666 2.762"], "intermediate 2": ["O -0.095 -0.236 1.023", "Ge -1.817 0.358 1.126", "Si -3.011 -1.136 -0.329", "Si -1.919 2.745 0.859", "Si 2.007 2.259 1.587", "O -2.309 0.083 2.867", "C 1.717 -0.416 -4.031", "N 1.295 -0.283 -2.599", "C 2.497 -0.007 -1.746", "C 0.645 -1.558 -2.147", "C 0.321 0.849 -2.467", "O 0.168 -2.753 1.950", "O -0.058 1.068 4.235", "O -2.257 -2.646 3.222", "H 0.555 0.475 1.314", "H -2.478 -2.511 -0.163", "H -2.820 -0.696 -1.733", "H -4.456 -1.112 0.007", "H -3.343 3.130 0.676", "H -1.151 3.141 -0.345", "H -1.380 3.422 2.063", "H 2.196 3.412 2.567", "H 1.850 3.094 0.323", "H 3.479 1.902 1.410", "H -2.353 -0.886 3.066", "H 0.827 -0.614 -4.639", "H 2.426 -1.248 -4.109", "H 2.192 0.522 -4.341", "H 2.170 0.084 -0.704", "H 3.200 -0.841 -1.855", "H 2.956 0.929 -2.084", "H 1.370 -2.374 -2.254", "H -0.233 -1.741 -2.777", "H 0.349 -1.441 -1.099", "H 0.035 0.937 -1.415", "H -0.557 0.627 -3.084", "H 0.809 1.769 -2.808", "H 0.159 -1.815 1.622", "H 0.922 -2.802 2.557", "H -0.880 0.703 3.835", "H 0.492 1.294 3.453", "H -2.163 -2.918 4.147", "H -1.358 -2.770 2.822"], "saddle 2": ["O -3.680 -1.832 0.274", "Ge -1.912 -1.444 -0.015", "Si -1.338 -2.201 -2.226", "Si -0.854 -2.459 1.894", "Si -0.830 1.405 2.766", "O -1.733 0.344 0.013", "C 2.307 1.896 0.073", "N 2.937 0.537 0.130", "C 2.089 -0.435 -0.632", "C 4.305 0.595 -0.477", "C 3.040 0.093 1.558", "O -5.114 -0.600 -1.799", "O -0.666 1.533 -2.159", "O -3.893 1.651 -0.858", "H -4.235 -1.479 -0.460", "H -2.197 -1.514 -3.225", "H 0.086 -1.908 -2.523", "H -1.558 -3.668 -2.335", "H -1.525 -2.032 3.148", "H 0.584 -2.103 1.955", "H -0.973 -3.937 1.773", "H -1.927 1.543 3.799", "H 0.195 0.598 3.528", "H -0.209 2.785 2.802", "H -1.353 0.780 1.134", "H 1.307 1.834 0.518", "H 2.236 2.203 -0.977", "H 2.935 2.596 0.637", "H 1.088 -0.435 -0.191", "H 2.042 -0.113 -1.679", "H 2.542 -1.431 -0.557", "H 4.911 1.305 0.098", "H 4.211 0.926 -1.517", "H 4.747 -0.408 -0.433", "H 2.032 0.051 1.984", "H 3.505 -0.899 1.580", "H 3.656 0.818 2.104", "H -4.703 0.270 -1.561", "H -4.702 -0.847 -2.641", "H 0.295 1.433 -2.121", "H -1.003 1.078 -1.340", "H -3.072 1.190 -0.517", "H -3.571 2.278 -1.523"], "the products' complex": ["O -0.365 -1.028 4.009", "Ge 0.200 -0.597 2.277", "Si 0.521 1.781 2.552", "Si 2.129 -1.988 1.855", "Si 3.480 1.499 -0.149", "O -1.107 -0.988 1.172", "C 0.577 -0.716 -2.222", "N -0.543 0.220 -2.565", "C -0.446 0.610 -4.009", "C -1.858 -0.458 -2.318", "C -0.448 1.445 -1.707", "O -0.911 -3.312 0.011", "O -2.889 0.215 4.202", "O -3.120 0.599 1.423", "H -0.456 -1.987 4.127", "H 1.944 2.089 2.853", "H 0.137 2.504 1.314", "H -0.316 2.280 3.675", "H 1.906 -3.338 2.439", "H 3.345 -1.400 2.476", "H 2.365 -2.132 0.396", "H 4.536 1.385 0.885", "H 3.989 0.988 -1.445", "H 3.073 2.918 -0.296", "H 2.303 0.697 0.257", "H 1.527 -0.210 -2.427", "H 0.480 -1.615 -2.842", "H 0.502 -0.972 -1.160", "H 0.518 1.107 -4.171", "H -0.516 -0.298 -4.620", "H -1.272 1.292 -4.242", "H -2.662 0.239 -2.581", "H -1.914 -0.726 -1.257", "H -1.909 -1.356 -2.944", "H 0.514 1.934 -1.902", "H -1.276 2.116 -1.964", "H -0.515 1.139 -0.658", "H -0.982 -2.402 0.454", "H -0.351 -3.163 -0.764", "H -3.031 0.414 3.249", "H -2.020 -0.244 4.213", "H -2.314 -0.017 1.283", "H -2.829 1.472 1.121"]}, "run_times": ["search by a learned potential (OrbMol-v2) plus a model of solvation (43 atoms): 1,137 s on 32 vCPUs (AMD EPYC).", "convergence of saddles, with the descents to their ends, by B3LYP-D4 in C-PCM water, in PySCF, 4 runs (43 atoms): 2,066 to 12,281 s each on 16 vCPUs (AMD EPYC).", "relaxation of the lowest candidates by B3LYP-D4 in C-PCM water, in PySCF, 4 runs (43 atoms): 1,246 to 1,479 s each on 16 vCPUs (AMD EPYC).", "vibrations by B3LYP-D4 in C-PCM water, in PySCF, 14 runs (43 atoms): 1,024 to 2,302 s each on 32 vCPUs (AMD EPYC, Intel Xeon).", "def2-TZVPD single points in PySCF, in four functionals in SMD water, and in ωB97M-V also in C-PCM and a vacuum, 9 runs (43 atoms): 1,567 to 3,093 s each on 8 vCPUs (AMD EPYC, Intel Xeon).", "search by a learned potential (OrbMol-v2) plus a model of solvation, 3 runs (13 to 28 atoms): 30 to 2,044 s each on 16 vCPUs (AMD EPYC).", "relaxation of the lowest candidates by B3LYP-D4 in C-PCM water, in PySCF, 4 runs (3 to 15 atoms): 15 to 128 s each on 4 vCPUs (AMD EPYC).", "vibrations by B3LYP-D4 in C-PCM water, in PySCF, 3 runs (13 to 28 atoms): 110 to 659 s each on 16 vCPUs (AMD EPYC, Intel Xeon).", "relaxation of the lowest candidates by B3LYP-D4 in C-PCM water, in PySCF (28 atoms): 419 s on 8 vCPUs (AMD EPYC).", "search by a learned potential (OrbMol-v2) plus a model of solvation, 2 runs (3 to 5 atoms): 10 to 16 s each on 4 vCPUs (AMD EPYC).", "vibrations by B3LYP-D4 in C-PCM water, in PySCF, 2 runs (3 to 5 atoms): 7 to 13 s each on 4 vCPUs (AMD EPYC).", "def2-TZVPD single points in PySCF, in four functionals in SMD water, and in ωB97M-V also in C-PCM and a vacuum, 5 runs (3 to 28 atoms): 18 to 758 s each on 4 vCPUs (AMD EPYC)."]}